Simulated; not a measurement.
{"formula": "SrZnP", "space_group": "Pnma", "property": "electric field gradients and quadrupole couplings", "method": {"name": "r²SCAN", "program": "dft", "known_error": "In our tests on 74 crystals, 83 quadrupole couplings of various elements lay typically 10% from the measured ones, and within 25% four times in five, though small ones can be far off."}, "notes": ["The gradients are for atoms at rest. Vzz is the tensor's principal value of largest size. A coupling is the size of eQVzz/h, for the isotope's tabulated quadrupole moment Q (Stone, IAEA, INDC(NDS)-0833, 2021)."], "caution": "Some of these results are doubtful; see the notes after them.", "values": {"sites": {"Sr": {"Vzz_1e21_V_per_m2": 2.78, "asymmetry": 0.17, "isotope": "87Sr", "quadrupole_coupling_size_MHz": 20.5, "highest_NQR_line_MHz": 3.41}, "Zn": {"Vzz_1e21_V_per_m2": 5.28, "asymmetry": 0.55, "Vzz_axis": "along b", "isotope": "67Zn", "quadrupole_coupling_size_MHz": 15.6, "highest_NQR_line_MHz": 4.44}, "P": {"Vzz_1e21_V_per_m2": 5.06, "asymmetry": 0.09}}}, "structure": {"cell": {"a": 7.298, "b": 4.432, "c": 9.056}, "sites": [["Sr", "4c", 0.1364, 0.25, 0.149], ["Zn", "4c", 0.48, 0.25, 0.9044], ["P", "4c", 0.1611, 0.25, 0.8173]], "relaxed_in": "r²SCAN", "starting_structure": "a calculated one from the Alexandria database"}, "ground_state": {"method": "r²SCAN", "program": "dft", "energy_above_hull_meV_per_atom": 124, "magnetic_order": "none"}, "notes_on_the_results": {"notes": ["At Sr and P, a coarser mesh of k-points may change the gradient by up to a quarter, or by 0.04 × 10²¹ V/m² where it is small."]}, "run_times": {"this_property": ["r²SCAN single point with electric field gradients, 2 runs (12 atoms): 18 s (320 k-points) and 19 s (600 k-points) on 16 vCPUs (Intel Xeon)."]}}